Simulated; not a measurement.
{"formula": "TmCrTeO6", "space_group": "P-31c", "property": "infrared spectrum", "method": {"name": "r²SCAN+U (U = 1 eV on Cr), from the harmonic vibrations at Γ and the Born charges, with those charges from Berry phases, and with the electronic permittivity in HSE06", "program": "our DFT code", "known_error": "In our tests of r²SCAN on 200 measured infrared and Raman lines of 41 crystals, half of the frequencies were within 1.6% and nine in ten within 7%, soft ones worst, but no intensity was compared with a measurement; none of those tests used our PAW files with 4f in the core or was on a magnet."}, "notes": ["By symmetry, the optical modes are 3A1g + 8Eg, seen in Raman spectra alone; 5A2u + 9Eu, seen in infrared spectra alone; and 4A1u + 5A2g, seen in neither.", "Only a few kinds of bond are examined in naming a mode's motion, so it may also stretch others.", "The magnetic order has less symmetry than the atoms, and the modes are averaged over its domains, so any splitting that it causes is left out.", "The lines are at their harmonic, transverse frequencies. Stability away from Γ wasn't calculated. Intensities are areas, averaged over directions and for a mole of the formula as it's written. A relative one has the largest as 100, and is null where symmetry forbids the line. Brackets give the direction of the field that is absorbed. Only the main shares of the kinetic energy are given.", "The values leave out spin–orbit coupling.", "The remaining notes are on the crystal's structure and ground state.", "Tm is calculated as trivalent, with its 4f electrons held in the core, so their moment and levels are left out. Its PAW file is pslibrary's, regenerated with an added f projector that was set by agreement with VASP.", "Tm's empty 4f level may really lie below the conduction band, and narrow the gap.", "In our tests on oxides, the gap in r²SCAN with a U missed measured ones by 0.5 eV on average, and was about as often too wide as too narrow.", "The ground state's values with spin–orbit coupling are our DFT code's without it, plus the changes that VASP finds in r²SCAN+U, since our DFT code can't add it with our PAW files that hold 4f electrons in the core.", "r²SCAN+U can choose the wrong magnetic order, or give one to a crystal that really has none."], "caution": "Some of these results are doubtful; see the notes after them.", "values": {"infrared_active_lines": 14, "strongest_line_cm-1": 477, "its_intensity_km_per_mol": 2241, "total_intensity_km_per_mol": 6534, "highest_polar_longitudinal_frequency_cm-1": 750, "lines": [{"frequency_cm-1": 109, "symmetry": "Eu (⊥ c)", "relative_intensity": 0, "raman_active": false, "kinetic_energy": "Tm 98%"}, {"frequency_cm-1": 115, "symmetry": "Eg", "relative_intensity": null, "raman_active": true, "kinetic_energy": "Te 49%, O 31%, Cr 20%"}, {"frequency_cm-1": 148, "symmetry": "Eu (⊥ c)", "relative_intensity": 13, "raman_active": false, "kinetic_energy": "Tm 61%, Te 17%"}, {"frequency_cm-1": 149, "symmetry": "A2u (∥ c)", "relative_intensity": 10, "raman_active": false, "kinetic_energy": "Tm 54%, O 32%"}, {"frequency_cm-1": 151, "symmetry": "A2g", "relative_intensity": null, "raman_active": false, "kinetic_energy": "Te 60%, O 31%"}, {"frequency_cm-1": 174, "symmetry": "A1u", "relative_intensity": null, "raman_active": false, "kinetic_energy": "Tm 98%"}, {"frequency_cm-1": 212, "symmetry": "A2g", "relative_intensity": null, "raman_active": false, "kinetic_energy": "Cr 68%, Te 20%"}, {"frequency_cm-1": 216, "symmetry": "A2u (∥ c)", "relative_intensity": 0, "raman_active": false, "kinetic_energy": "Cr 53%, Te 38%"}, {"frequency_cm-1": 231, "symmetry": "Eu (⊥ c)", "relative_intensity": 1, "raman_active": false, "kinetic_energy": "O 97%"}, {"frequency_cm-1": 275, "symmetry": "Eg", "relative_intensity": null, "raman_active": true, "kinetic_energy": "O 94%"}, {"frequency_cm-1": 293, "symmetry": "A2u (∥ c)", "relative_intensity": 2, "raman_active": false, "kinetic_energy": "O 80%"}, {"frequency_cm-1": 335, "symmetry": "A2g", "relative_intensity": null, "raman_active": false, "kinetic_energy": "O 89%"}, {"frequency_cm-1": 338, "symmetry": "Eu (⊥ c)", "relative_intensity": 31, "raman_active": false, "kinetic_energy": "O 81%, Te 18%"}, {"frequency_cm-1": 358, "symmetry": "Eg", "relative_intensity": null, "raman_active": true, "kinetic_energy": "O 77%, Te 23%"}, {"frequency_cm-1": 361, "symmetry": "A1u", "relative_intensity": null, "raman_active": false, "kinetic_energy": "O 100%"}, {"frequency_cm-1": 379, "symmetry": "Eu (⊥ c)", "relative_intensity": 0, "raman_active": false, "kinetic_energy": "Cr 59%, Te 25%"}, {"frequency_cm-1": 387, "symmetry": "Eg", "relative_intensity": null, "raman_active": true, "kinetic_energy": "Cr 62%, O 22%, Te 16%"}, {"frequency_cm-1": 396, "symmetry": "A1g", "relative_intensity": null, "raman_active": true, "kinetic_energy": "O 100%"}, {"frequency_cm-1": 477, "symmetry": "Eu (⊥ c)", "relative_intensity": 100, "raman_active": false, "kinetic_energy": "O 82%, Cr 16%", "motion": "stretches Cr–O"}, {"frequency_cm-1": 492, "symmetry": "Eg", "relative_intensity": null, "raman_active": true, "kinetic_energy": "O 89%", "motion": "stretches Cr–O"}, {"frequency_cm-1": 504, "symmetry": "Eu (⊥ c)", "relative_intensity": 34, "raman_active": false, "kinetic_energy": "O 95%", "motion": "stretches Cr–O"}, {"frequency_cm-1": 514, "symmetry": "Eg", "relative_intensity": null, "raman_active": true, "kinetic_energy": "O 95%", "motion": "stretches Cr–O"}, {"frequency_cm-1": 527, "symmetry": "A2u (∥ c)", "relative_intensity": 25, "raman_active": false, "kinetic_energy": "O 73%, Cr 24%", "motion": "stretches Cr–O"}, {"frequency_cm-1": 546, "symmetry": "A2g", "relative_intensity": null, "raman_active": false, "kinetic_energy": "O 88%", "motion": "stretches Cr–O"}, {"frequency_cm-1": 586, "symmetry": "A1g", "relative_intensity": null, "raman_active": true, "kinetic_energy": "O 100%", "motion": "stretches Cr–O"}, {"frequency_cm-1": 588, "symmetry": "Eu (⊥ c)", "relative_intensity": 15, "raman_active": false, "kinetic_energy": "O 98%", "motion": "stretches Te–O"}, {"frequency_cm-1": 593, "symmetry": "A1u", "relative_intensity": null, "raman_active": false, "kinetic_energy": "O 100%", "motion": "stretches Cr–O"}, {"frequency_cm-1": 612, "symmetry": "A2u (∥ c)", "relative_intensity": 40, "raman_active": false, "kinetic_energy": "O 85%", "motion": "stretches Te–O"}, {"frequency_cm-1": 613, "symmetry": "Eg", "relative_intensity": null, "raman_active": true, "kinetic_energy": "O 97%", "motion": "stretches Te–O"}, {"frequency_cm-1": 668, "symmetry": "Eu (⊥ c)", "relative_intensity": 21, "raman_active": false, "kinetic_energy": "O 94%", "motion": "stretches Te–O"}, {"frequency_cm-1": 682, "symmetry": "Eg", "relative_intensity": null, "raman_active": true, "kinetic_energy": "O 94%", "motion": "stretches Te–O"}, {"frequency_cm-1": 715, "symmetry": "A1u", "relative_intensity": null, "raman_active": false, "kinetic_energy": "O 99%", "motion": "stretches Te–O"}, {"frequency_cm-1": 723, "symmetry": "A1g", "relative_intensity": null, "raman_active": true, "kinetic_energy": "O 100%", "motion": "stretches Te–O"}, {"frequency_cm-1": 749, "symmetry": "A2g", "relative_intensity": null, "raman_active": false, "kinetic_energy": "O 81%", "motion": "stretches Te–O"}]}, "structure": {"cell": {"a": 5.102, "c": 9.535}, "sites": [["Tm", "2b", 0, 0, 0], ["Cr", "2c", "1/3", "2/3", 0.25], ["Te", "2d", "2/3", "1/3", 0.25], ["O", "12i", 0.009, 0.3621, 0.6384]], "relaxed_in": "r²SCAN+U (U = 1 eV on Cr)", "starting_structure": "a calculated one from the Materials Project"}, "ground_state": {"method": "r²SCAN+U", "program": "our DFT code", "energy_above_hull_meV_per_atom": 0, "magnetic_order_without_4f_moments": "antiferromagnetic"}, "notes_on_the_results": {"notes": ["The field's k-mesh was a little too coarse. So HSE06's response is corrected by half of the change that PBEsol+U shows from that mesh to a converged one, since HSE06's electronic permittivity changed by about that share in our tests. Uncorrected, the mean electronic permittivity is 3.81. In our tests HSE06's electronic permittivity was 5% below the measured one in MnO, and 7 to 25% below PBEsol+U's in four oxides.", "The Born charges, as means over directions and each element's atoms, are 4.30 for Tm, 2.94 for Cr, 5.06 for Te and −2.05 for O. A line's dipole needn't follow from the mean Born charges, since their principal values run from 1.99 to 3.41 for Cr and from −2.65 to −1.12 for O.", "The remaining notes are on the crystal's structure and ground state.", "Learned potentials relaxed some other structures of this formula and put them higher, and DFT didn't calculate them, so one may still be lower."]}, "run_times": {"this_property": ["Our DFT code, r²SCAN+U finite-difference Γ-point phonons with their ground state (36 atoms, 24 k-points, spin-polarised): 31 min on 16 vCPUs (AMD EPYC).", "Our DFT code, r²SCAN+U single point with Berry-phase polarisation, 28 runs (36 atoms, 45 k-points, spin-polarised): 24 to 66 s each on 16 vCPUs (AMD EPYC), summing to 23 min.", "Our DFT code, HSE06 single point (36 atoms, 12 k-points, spin-polarised): 6.2 min on 16 vCPUs (AMD EPYC).", "Our DFT code, HSE06 DFPT permittivity and Born charges with their ground state (36 atoms, 12 k-points, spin-polarised): 41 min on 32 vCPUs (AMD EPYC).", "Our DFT code, PBEsol+U single point (36 atoms, 24 k-points, spin-polarised): 53 s on 4 vCPUs (AMD EPYC).", "Our DFT code, PBEsol+U single point (36 atoms, 90 k-points, spin-polarised): 38 s on 16 vCPUs (AMD EPYC).", "Our DFT code, PBEsol+U single point with band energies, 2 runs (36 atoms, 90 k-points, spin-polarised): 45 s (bands at 10 k-points) and 70 s (bands at 47 k-points) on 16 vCPUs (AMD EPYC).", "Our DFT code, PBEsol+U DFPT permittivity and Born charges with their ground state, 2 runs (36 atoms, spin-polarised): 2.5 min (12 k-points) and 11 min (45 k-points, 96-point k-mesh for the field's response in a reduced basis) on 16 vCPUs (AMD EPYC).", "Together these used 43 vCPU-hours."]}}